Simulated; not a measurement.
{"formula": "TbAg2Si2", "space_group": "I4/mmm", "property": "orbital make-up of the electronic states", "method": {"name": "r²SCAN, with Löwdin's projections of the states", "program": "our DFT code", "known_error": "In our tests on 61 crystals, our DFT code and VASP agreed within 0.05 eV on a centre and 1 point on a share nine times in ten, but another choice of orbitals often changes a share by 10 to 60% of itself, and typically moves a centre by 0.1 eV, or by 0.3 for an early metal's d and 0.7 for a metal's p."}, "notes": ["Our DFT code projects the states on free atoms' orbitals, made orthogonal by Löwdin's method, and our own script averages over energy, so counts and shares are approximate.", "A shell's centre is the mean energy of the middle 80% of its filled states, over all its element's atoms, and its marks are the means around their 10% and 90% points. Its count includes its share of the bonds, so a formally empty shell has one too.", "Energies are from the Fermi level, and states are counted down to −12 eV, or −17 for Tb 5d and Si 3p. A shell may have gaps between its marks, so its centre is a mean and needn't be a level. Weight in a distant band can pull a mark far out, and the centre too.", "Densities of states are of both spins, and are converged to about 5%, except beside narrow peaks and in dips. Those at the Fermi level are averaged over about 0.1 eV, so beside a steep edge they take in its tail.", "The rest of the states lies in shells that aren't named, such as most elements' outer s, or in no orbital, as between the atoms. Most metals' empty p shells aren't projected on, so their neighbours' counts and shares take in part of that weight.", "The d shell of Tb is wide enough to take in part of the neighbours' states, so its weight in the filled states and at the Fermi level can be too high.", "The remaining notes are on the crystal's structure and ground state.", "Tb is calculated as trivalent, with its 4f electrons held in the core, so their moment and levels are left out. Its PAW file is pslibrary's, regenerated with an added f projector that was set by agreement with VASP."], "values": {"filled_shells": {"Tb 5d": {"electrons_per_atom": 2.3, "centre_eV": -2.84, "lower_mark_eV": -8.0, "upper_mark_eV": -0.5}, "Ag 4d": {"electrons_per_atom": 9.7, "centre_eV": -5.86, "lower_mark_eV": -7.0, "upper_mark_eV": -4.3}, "Si 3p": {"electrons_per_atom": 3.2, "centre_eV": -3.68, "lower_mark_eV": -7.3, "upper_mark_eV": -1.1}}, "states_at_the_fermi_level_per_eV_per_atom": 0.19, "mean_states_per_eV_per_atom_in_ranges_from_the_fermi_level": {"−1.5 to 0 eV": 0.29, "−0.3 to 0 eV": 0.21, "0 to 0.3 eV": 0.19, "0 to 1.5 eV": 0.28}, "shares_at_the_fermi_level_percent": {"Tb 5d": 39, "Si 3p": 39, "Ag 4d": 9, "the rest": 12}, "states_at_the_fermi_level_per_eV_per_atom_of_its_element": {"Tb 5d": 0.38, "Ag 4d": 0.043, "Si 3p": 0.19}}, "structure": {"cell": {"a": 4.141, "c": 10.711}, "sites": [["Tb", "2a", 0, 0, 0], ["Ag", "4d", 0, 0.5, 0.25], ["Si", "4e", 0, 0, 0.3934]], "relaxed_in": "r²SCAN", "starting_structure": "a measured one from the Crystallography Open Database"}, "ground_state": {"method": "r²SCAN", "program": "our DFT code", "energy_above_hull_meV_per_atom": 0, "magnetic_order_without_4f_moments": "none"}, "notes_on_the_results": {"notes": ["Within 1.5 eV of the Fermi level the density of states, per eV and atom and averaged over about 0.1 eV, is highest (0.49) at the lower end of that range. Within 1.5 eV of the Fermi level it is lowest (0.18) at +0.15 eV."]}, "run_times": {"this_property": ["Our DFT code, r²SCAN single point with density of states (5 atoms, 9×9×9 k-mesh, 17×17×17 k-mesh for the density of states): 24 s on 4 vCPUs (AMD EPYC)."]}}